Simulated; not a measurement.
{"formula": "ScCuSi", "space_group": "Pnma", "property": "Seebeck coefficient against doping and temperature", "of": {"carriers": "electrons"}, "method": {"name": "Boltzmann equation at a constant relaxation time, on HSE06's bands with spin–orbit coupling, as our own script fitted them to its levels and r²SCAN's", "program": "The DFT code and BoltzTraP2 26.3.1", "known_error": "In our tests on five undoped semimetals at 300 K, it had the wrong sign in two, and missed the measured coefficients by 8 to 79 μV/K, while it gave another, Fe₂VAl, a false gap of about 1 eV. In later tests with the DFT code on ScAs and WSi₂, whose bands overlap by over 1 eV, it had the right signs, and missed their small coefficients by up to 7 μV/K. Our only test on a doped crystal whose bands overlap by over 0.1 eV in r²SCAN was Cu₃SbSe₄, which is really a semiconductor, and there it missed measured coefficients by up to 370 μV/K."}, "notes": ["BoltzTraP2 interpolated the bands from 810 k-points that symmetry leaves distinct, and misses further points near the edges by about 9 meV.", "Each mass is that of one parabolic band with as many electrons and the same conductivity or Seebeck coefficient. Those are of the electrons alone, and count the undoped crystal's own among them.", "The values without an axis are for grains of all orientations side by side.", "While one sign of carrier conducts, the coefficient depends on how the relaxation time changes with energy, and not on its length. The second set of values has scattering in proportion to the density of states, which in doped crystals missed measurements by more, nearly always falling short, and sometimes had the wrong sign. Among undoped semimetals it had the measured sign in CoSi, NbP, NbAs, TaAs and ScAs, but on r²SCAN's bands not in Fe₂VAl.", "Doping only moves the Fermi level in the static crystal's bands, which is crude at 10²¹ per cm³. Phonon drag and polarons are left out, and whether the crystal can be so doped or so heated isn't calculated."], "caution": "Some of these results are doubtful; see the notes after them.", "values": {"net_doping_per_cm3": [1e+18, 1e+19, 1e+20, 1e+21], "seebeck_coefficient_microvolt_per_K": {"300 K": [8, 8, 6, -12], "600 K": [7, 6, 4, -20], "900 K": [4, 3, 1, -22]}, "seebeck_coefficient_with_scattering_by_density_of_states_microvolt_per_K": {"300 K": [2, 1, 0, -10], "600 K": [7, 7, 5, -9], "900 K": [14, 14, 13, 0]}, "seebeck_coefficient_by_axis_microvolt_per_K": {"a": {"300 K": [9, 9, 9, 1], "600 K": [14, 14, 12, -11], "900 K": [13, 13, 10, -16]}, "b": {"300 K": [21, 20, 18, -12], "600 K": [20, 20, 17, -15], "900 K": [15, 15, 13, -13]}, "c": {"300 K": [-4, -4, -5, -16], "600 K": [-9, -9, -11, -28], "900 K": [-12, -12, -14, -32]}}, "conductivity_over_relaxation_time_1e18_per_ohm_m_s": {"300 K": [78, 77, 77, 79], "600 K": [84, 84, 83, 86], "900 K": [92, 92, 92, 95]}, "conductivity_over_relaxation_time_by_axis_1e18_per_ohm_m_s": {"a": {"300 K": [43, 43, 43, 39], "600 K": [45, 45, 44, 43], "900 K": [49, 49, 49, 49]}, "b": {"300 K": [91, 91, 89, 86], "600 K": [100, 100, 99, 98], "900 K": [110, 110, 110, 110]}, "c": {"300 K": [98, 98, 99, 110], "600 K": [110, 110, 110, 120], "900 K": [120, 120, 120, 130]}}, "undoped_seebeck_coefficient_microvolt_per_K": {"300 K": 8, "600 K": 7, "900 K": 4}, "undoped_seebeck_coefficient_with_scattering_by_density_of_states_microvolt_per_K": {"300 K": 2, "600 K": 7, "900 K": 14}, "undoped_seebeck_coefficient_by_axis_microvolt_per_K": {"a": {"300 K": 9, "600 K": 14, "900 K": 13}, "b": {"300 K": 21, "600 K": 20, "900 K": 15}, "c": {"300 K": -4, "600 K": -9, "900 K": -12}}, "undoped_conductivity_over_relaxation_time_1e18_per_ohm_m_s": {"300 K": 78, "600 K": 84, "900 K": 92}, "undoped_conductivity_over_relaxation_time_by_axis_1e18_per_ohm_m_s": {"a": {"300 K": 43, "600 K": 45, "900 K": 49}, "b": {"300 K": 91, "600 K": 100, "900 K": 110}, "c": {"300 K": 98, "600 K": 110, "900 K": 120}}, "undoped_carriers_of_each_sign_per_cm3": {"300 K": 8.2e+20, "600 K": 9.1e+20, "900 K": 1e+21}, "fermi_level_above_the_conduction_band_bottom_eV": {"300 K": [0.24, 0.24, 0.25, 0.32], "600 K": [0.24, 0.24, 0.25, 0.32], "900 K": [0.24, 0.24, 0.25, 0.32]}, "conductivity_mass_in_electron_masses": {"300 K": [0.63, 0.63, 0.63, 0.63], "600 K": [0.64, 0.64, 0.64, 0.65], "900 K": [0.67, 0.67, 0.67, 0.69]}, "seebeck_mass_in_electron_masses": {"300 K": [1.5, 1.5, 1.5, 1.6], "600 K": [1.5, 1.5, 1.5, 1.6], "900 K": [1.6, 1.6, 1.6, 1.6]}, "highest_power_factor_over_relaxation_time_1e10_W_per_m_K2_s": {"300 K": 1.1, "600 K": 3.4, "900 K": 4.7}, "doping_at_that_power_factor_per_cm3": {"300 K": 1e+21, "600 K": 1e+21, "900 K": 1e+21}, "seebeck_coefficient_at_that_power_factor_microvolt_per_K": {"300 K": -12, "600 K": -20, "900 K": -22}, "overlap_of_these_bands_eV": 0.56}, "structure": {"cell": {"a": 6.554, "b": 3.972, "c": 7.164}, "sites": [["Sc", "4c", 0.0066, 0.25, 0.197], ["Cu", "4c", 0.1592, 0.25, 0.5681], ["Si", "4c", 0.2738, 0.25, 0.8938]], "relaxed_in": "r²SCAN", "starting_structure": "a calculated one from the Materials Project"}, "ground_state": {"method": "r²SCAN", "program": "dft", "energy_above_hull_meV_per_atom": 0, "magnetic_order": "none"}, "notes_on_the_results": {"notes": ["The bands are r²SCAN's, corrected by a fit to HSE06's own levels at 54 k-points. Near the edges the fit misses a point that is left out of it by about 16 meV, on average.", "The bands have an overlap of 0.56 eV, against an overlap of 0.50 eV in r²SCAN with spin–orbit coupling. A narrow gap or an overlap can change much with the method, and these results with it.", "Within 0.3 eV of their bottom, the conduction bands have minima at the zone-boundary point k = (0, 0.5, 0.5) (one valley, shared by 2 bands) and at a point near k = (0.25, 0, 0.28) (4 valleys, 0.22 eV higher). Here k is in the reciprocal axes of the conventional cell. Near the valence band's top the fit misses one of HSE06's own levels by 34 meV. Valleys with a barrier of under 15 meV between them count as one.", "If the real crystal has a gap, even HSE06 may leave it too narrow or closed, since the structure was relaxed without one, which can move the bonds that set it.", "The undoped crystal's own electrons and holes change the coefficient by 10 μV/K or more up to 10²¹ per cm³ at 300 K, up to 10²¹ at 600 K and up to 10²¹ at 900 K, and the second set's often at heavier doping and lower temperature too. Those values, of which some even have their sign reversed, hang on the overlap, and on giving electrons and holes the same relaxation time.", "The undoped values hang on the overlap, and the coefficient above all on the assumption that electrons and holes have the same relaxation time.", "The highest power factor is sought among the dopings of 10¹⁷ to 10²¹ per cm³ that give the coefficient the carriers' own sign, and leave the Fermi level within 0.5 eV of the overlap. At 300, 600 and 900 K it is still rising at one of those limits. At 300, 600 and 900 K its coefficient is under 100 μV/K in size, so the carriers' own conduction of heat would leave a poor thermoelectric."]}, "run_times": {"this_property": ["r²SCAN+SOC single point with band energies, 14 runs (12 atoms, 300 k-points): from 19 s (bands at 12 k-points) to 39 s (bands at 87 k-points) on 16 vCPUs (AMD EPYC), summing to 7.6 min.", "Gaussian-process model of a hybrid's correction to the bands, 4 runs: 2 to 3 s each on 4 vCPUs (AMD EPYC), summing to 9 s.", "HSE06+SOC single point with band energies, 6 runs (12 atoms, 45 k-points, light settings): from 2.0 min (bands at 6 k-points) to 2.5 min (bands at 9 k-points) on 16 vCPUs (AMD EPYC), summing to 13 min.", "BoltzTraP2, band interpolation and Boltzmann transport (12 atoms, 12 bands, 810 irreducible k-points): 32 s on 4 vCPUs (AMD EPYC).", "BoltzTraP2, band interpolation and search for valleys (12 atoms, 12 bands, 810 irreducible k-points): 26 s on 4 vCPUs (AMD EPYC).", "Together these used 5.7 vCPU-hours."]}}